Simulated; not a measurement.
{"formula": "CaPbCdBr6", "space_group": "P-31c", "property": "relaxed structure and formation energy", "method": {"name": "r²SCAN+rVV10", "program": "dft"}, "notes": ["A learned potential took the relaxation's first steps, and DFT finished it. No distortion of lower symmetry was looked for, except any that an order of spins or orbitals brings, so the crystal may be unstable against one.", "The values with spin–orbit coupling rest on a further run, with no atom moved. All the others leave it out. In our tests on four compounds of Pb, formation energies lay 0.12 eV per atom below measured enthalpies on average without the coupling, and 0.03 below with it.", "The hull is built from a list of measured and predicted phases of these elements, in the same method. Most of those were relaxed by a learned potential and then loosely by DFT, which in a few left the potential's cell as it was.", "Without spin–orbit coupling, which lowers free atoms of Tl, Pb, Bi and Po, the cohesive energy is too high.", "Our list of phases has no other structure of this formula, so none was compared.", "Without spin–orbit coupling, the gap in r²SCAN+rVV10 of a halide of Tl or Pb is typically about 10% too narrow.", "With spin–orbit coupling a gap in r²SCAN+rVV10 is usually too narrow, so it needn't be nearer the real one than the gap without."], "structure": {"cell": {"a": 7.179, "c": 13.01}, "sites": [["Ca", "2c", "1/3", "2/3", 0.25], ["Pb", "2b", 0, 0, 0], ["Cd", "2d", "2/3", "1/3", 0.25], ["Br", "12i", 0.0113, 0.3589, 0.6267]], "relaxed_in": "r²SCAN+rVV10", "before_relaxation": {"source": "a calculated one from the Alexandria database", "space_group": "P-31c", "cell": {"a": 7.278, "c": 13.279}, "sites": [["Ca", "2c", "1/3", "2/3", 0.25], ["Pb", "2b", 0, 0, 0], ["Cd", "2d", "2/3", "1/3", 0.25], ["Br", "12i", 0.0103, 0.356, 0.6283]]}}, "values": {"formation_energy_eV_per_atom": -1.434, "energy_above_hull_meV_per_atom": 33, "cohesive_energy_eV_per_atom": 3.16, "band_gap_eV": 3.43, "gap_is_direct": false, "least_direct_gap_eV": 3.57, "density_g_per_cm3": 4.8, "volume_Å3_per_atom": 32.26, "magnetic_order": "none", "formation_energy_with_spin_orbit_eV_per_atom": -1.399, "band_gap_with_spin_orbit_eV": 2.93, "least_direct_gap_with_spin_orbit_eV": 2.93, "dimensions_of_bonding": 3, "is_polar": false, "nearest_neighbours_Å": {"Cd–Br": 2.77, "Ca–Br": 2.88, "Pb–Br": 3.03}, "neighbours": {"Ca": "6 Br at 2.88 Å [CaBr₆ octahedron, angles 84 to 93°]", "Pb": "6 Br at 3.03 Å [PbBr₆ octahedron, angles 87 to 93°]", "Cd": "6 Br at 2.77 Å [CdBr₆ octahedron]", "Br": "1 Cd at 2.77 Å, 1 Ca at 2.88 Å and 1 Pb at 3.03 Å"}, "lowest_mixture_of_other_formulas": [{"formula": "CdBr2", "space_group": "P6_3mc", "share_of_atoms": 0.333, "formation_energy_eV_per_atom": -1.048, "structure_is_from": "the Materials Project"}, {"formula": "PbBr2", "space_group": "Pnma", "share_of_atoms": 0.333, "formation_energy_eV_per_atom": -1.055, "structure_is_from": "the Materials Project"}, {"formula": "CaBr2", "space_group": "R-3m", "share_of_atoms": 0.333, "formation_energy_eV_per_atom": -2.298, "structure_is_from": "Alexandria"}], "energy_above_that_mixture_meV_per_atom": 33}, "notes_on_the_results": {"notes": ["Through its 6 Br, Ca shares edges with 3 Cd, and corners with 6 Pb. Through its 6 Br, Pb shares corners with 6 Ca and 6 Cd. Through its 6 Br, Cd shares edges with 3 Ca, and corners with 6 Pb.", "The formation energy is relative to fcc Ca, fcc Pb, hcp Cd and solid Br₂.", "The CaBr₂ in the mixture lies 7 meV per atom below a measured form, which is in space group Pnnm (COD 4031227).", "No moments survive from a start with parallel spins.", "The band gap is indirect, from a point near k = (0.33, 0.33, 0.4) to M. The least direct gap lies at Γ. Here k is in the reciprocal axes of the conventional cell."], "on_the_method": {"known_error": "On compounds with a large volume per atom in our tests, it missed measured formation enthalpies by 0.06 eV per atom and volumes by 1.7% on average. Its competing phases and elements may have used any of our builds. Put on one zero, their energies agreed within 0.13 meV per atom in nine of ten, but about one magnetic run in fifty ended in another state."}}, "run_times": {"relaxation_and_ground_state": ["The learned potential PET-MAD, first guess at the structure, which DFT may not use (18 atoms): 8 s on 4 vCPUs (AMD EPYC).", "r²SCAN+rVV10 single point, 2 runs (18 atoms): 8 s (75 k-points) and 12 s (32 k-points, spin-polarised) on 16 vCPUs (Intel Xeon).", "r²SCAN+rVV10 single point (18 atoms, 12 k-points): 12 s on 4 vCPUs (Intel Xeon).", "r²SCAN+rVV10 relaxation (18 atoms, 32 k-points, 5 steps): 14 s on 16 vCPUs (Intel Xeon).", "r²SCAN+rVV10 single point with band energies, 5 runs (18 atoms, 32 k-points): from 5 s to 24 s (both of those: bands at 21 k-points) on 16 vCPUs, summing to 71 s.", "r²SCAN+rVV10 single point with band energies (18 atoms, 32 k-points, bands at 6 k-points): 21 s on 4 vCPUs (Intel Xeon).", "r²SCAN+rVV10+SOC single point with band energies, 2 runs (18 atoms, 12 k-points): 8 s (bands at 9 k-points) and 12 s (with a search for the band edges over many further k-points) on 16 vCPUs (AMD EPYC).", "Together these used 36 vCPU-minutes."]}}